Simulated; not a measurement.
{"stack_from_the_bottom_up": "W(110) | 2 atomic planes of TiN(001) | W(110)", "subject": "The electrical resistance and the adhesion of a thin crystalline layer between two conductors, as at the floor of a via in a chip's wiring.", "series": ["Conductors on both sides of 2 atomic planes of TiN(001) (what changes is the conductor, and with it the match of the lattices)", "Films of TiN(001) between two crystals of W(110) (what changes is the film's thickness)"], "method": {"structure": "Plane-wave PAW r²SCAN in our DFT code, at 0 K, with a smooth cutoff centred on 510 eV and no spin–orbit coupling. The slab has 192 atoms and 107 Å², with vacuum beyond it and a dipole correction. Its crystals share one plane lattice, at which each bulk was relaxed along the normal. Each lead's outer planes keep that bulk's spacing, and the upper ones move as one block. The rest was relaxed with 8 k-points in the plane and 0.2 eV of Gaussian smearing, without spin.", "search": "The learned potentials PET-MAD-XS and PET-MAD proposed forms, in 675 relaxations and short anneals. Those varied each crystal's translation and twin, and the number of each lead's atoms at its face (by whole formula units), which come from or go to its bulk. 2 of 2 independent searches ended within 0.01 J/m² of PET-MAD's lowest. r²SCAN relaxed 7 forms, and the lowest that kept both leads' crystals whole is given. The faces, their terminations and orientation, and the repeat were chosen, and not searched. The interfaces were kept sharp, so mixing and reaction weren't tried.", "resistance": "Landauer transmission at zero bias between two semi-infinite perfect crystals, from plane-wave PAW DFT in our DFT code, in r²SCAN, PBEsol, LAK (the meta-GGA of Lebeda, Aschebrock and Kümmel) and PBEsol+SOC (with spin–orbit coupling), all on one structure. The junction's potential comes from a slab of 342 atoms, with about 15 Å or more of each crystal, k-points that span 38 Å or more, a Gaussian smearing of 0.1 eV and no search for lower electronic states. Each crystal's potential comes from a bulk run of its own. The plane waves fade out smoothly around 510 eV in r²SCAN, 480 eV in PBEsol, 570 eV in LAK and 480 eV in PBEsol+SOC. The conductance per area, G, is averaged over the electrons' energies at 300 K, with the atoms at rest, and is summed over 50 inequivalent k-points in r²SCAN, on a fixed mesh of 12×8. With G₁ and G₂ the perfect crystals' ballistic conductances, the specific resistance is 1/G − (1/G₁ + 1/G₂)/2, a formula that takes the arriving electrons' directions to be randomised. 1 fΩ m² is 10⁻¹⁵ Ω m².", "adhesion": "The work of adhesion parts two materials. A bare lead is left with a perfect, pure face, for which any atoms come from or go to its bulk, and a film stays on its other side. The stack has the same layers from both ends, so only its upper side was parted. Each half keeps the stack's plane lattice, and was shaken and relaxed by r²SCAN, with no search for reconstructions. The energies are single points with 18 k-points and 0.15 eV of smearing, extrapolated to none, each with a search for lower electronic states, which tries other magnetic orders in r²SCAN only. PBEsol and RPBE use r²SCAN's structures, scaled evenly to their own mean volume of the two leads."}, "checks_and_errors": {"resistance": "This method missed its lab check. On sharp joins of 27 pairs of elemental metals, the main method differed from the resistances measured in cold, mostly sputtered multilayers by a factor of 1.8 on average, with 16 too high, and several off by over threefold. A magnet counted by a quarter of the sum of its two spins' resistances. Without the 4 pairs that mix most in those samples the mean factor was 1.6. Where two pairs' measurements differ by over 75%, it ordered them rightly 83% of the time. Through a layer of h-BN it was many orders of magnitude under the one measurement, whose transferred sheet may not have been in clean contact. We found no usable measurement for a conducting liner, a residue or a compound's join. As a second code, SIESTA with TBtrans repeated 88 of our smaller junctions in PBEsol, on the same structures and by the same formula. Of those, 53 had a liner or residue, and 81 were drawn at random. It gave no result on 2 more. It hadn't finished 2 more. Our DFT code's whole resistance differed from SIESTA's by a median 1.9%, and by at most 17%.", "adhesion": "Works of adhesion missed our lab check, on 12 similar pairs, nearly all with Cu. Clean cells at 0 K differed from the measurements, most of which were made hot, by 99% of their size on average (10 too high).", "our_tests_of_these_stacks": "In 12 stacks, longer leads with refined k-points moved the resistance by under 4%, but by 9% through graphene. In eight, denser k-points moved the work by under 1%. Relaxing 4 Å more of each lead moved the work by up to 3%, and the resistance by up to 4% in six joins and by 5, 9 and 21% through three crystalline films. In 11 such stacks drawn at random, a search of twice the effort from another seed found a form over 0.01 J/m² lower once, by 0.08 J/m². The match matters more: Mo(001) | TiN(001) | Mo(001) had about three times the resistance and twice the adhesion with Mo[100] along TiN[110], atom for atom, as with their cube axes aligned, at 8:9 cells.", "limits": "The film has no vacancies or grain boundaries, and its atoms are at rest, so it lacks a real film's own resistivity, and its resistance needn't rise with its thickness. A real liner is often amorphous, off its formula or oxidised. A small repeat has no widely spaced misfit dislocations, and fixes the crystals' orientation and strain."}, "layers_in_r²SCAN": {"lower W": {"crystal": "bcc", "surface_cells": 15, "principal_strains_in_the_plane_percent": [1.1, -0.8], "strain_along_the_normal_percent": -0.1}, "TiN": {"crystal": "rock salt", "surface_cells": 12, "principal_strains_in_the_plane_percent": [1.7, -2.2], "height_from_its_lowest_atom_to_its_highest_A": 2.59, "mean_and_largest_distance_of_an_atom_from_its_crystal's_site_A": [0.14, 0.24], "least_angle_between_its_closest_rows_of_metal_atoms_and_those_of_the_crystal_below_deg": 8}, "upper W": {"crystal": "bcc", "surface_cells": 15, "principal_strains_in_the_plane_percent": [1.1, -0.8], "strain_along_the_normal_percent": -0.1, "least_angle_between_its_closest_rows_of_metal_atoms_and_those_of_the_crystal_below_deg": 8}, "atoms_added_to_the_lower_and_the_upper_lead's_perfect_face": [-3, -3]}, "resistance": {"by_method": {"r²SCAN": {"specific_resistance_fOhm_m2": 2.21, "conductance_per_fOhm_m2": 0.2889, "perfect_crystal's_ballistic_conductance_per_fOhm_m2": 0.799, "percent_of_channels_reflected": 63.8, "change_in_the_resistance_on_every_other_k_point_percent": -0.2}, "PBEsol": {"specific_resistance_fOhm_m2": 2.03, "conductance_per_fOhm_m2": 0.316, "perfect_crystal's_ballistic_conductance_per_fOhm_m2": 0.885, "percent_of_channels_reflected": 64.3, "change_in_the_resistance_on_every_other_k_point_percent": -0.6}, "LAK": {"specific_resistance_fOhm_m2": 2.45, "conductance_per_fOhm_m2": 0.2572, "perfect_crystal's_ballistic_conductance_per_fOhm_m2": 0.695, "percent_of_channels_reflected": 63.0, "change_in_the_resistance_on_every_other_k_point_percent": 0.8}, "PBEsol+SOC": {"specific_resistance_fOhm_m2": 2.37, "conductance_per_fOhm_m2": 0.2698, "perfect_crystal's_ballistic_conductance_per_fOhm_m2": 0.749, "percent_of_channels_reflected": 64.0, "change_in_the_resistance_on_every_other_k_point_percent": -2.5}}, "range_across_methods_as_percent_of_their_mean": 18.3, "what_it_adds_to_a_via_of_10_by_10_nm_in_r²SCAN_ohm": 22.1}, "adhesion": {"TiN | upper W": {"work_of_adhesion_J_m2": {"r²SCAN": 2.16, "PBEsol": 2.42, "RPBE": 1.63}, "work_functions_of_the_parted_faces_in_r²SCAN_eV": {"lower half": 2.5, "upper half": 4.85}}}, "with_copper_for_comparison": {"Cu(111) | 2 atomic planes of TiN(001) | Cu(111)": {"specific_resistance_fOhm_m2": {"r²SCAN": 1.26, "PBEsol": 1.24, "LAK": 1.28}, "work_of_adhesion_J_m2": {"r²SCAN": 1.48, "PBEsol": 1.62, "RPBE": 0.89}}}, "bonds_and_charges_in_r²SCAN": {"lower W | TiN": {"spacing_of_the_two_first_layers_A": 2.12, "their_ranges_of_heights_A": [0.18, 0.47], "pairs_of_the_two_materials": {"W-N": {"shortest_A": 2.1, "within_2.59_A": {"per_nm2": 11.2, "mean_A": 2.18}}, "W-Ti": {"shortest_A": 2.65, "within_3.48_A": {"per_nm2": 44.9, "mean_A": 3.03}}}, "atoms_at_the_interface": {"lower W": {"W": {"atoms": 12, "mean_bader_charge_e": 0.07}}, "TiN": {"Ti": {"atoms": 12, "mean_bader_charge_e": 1.7}, "N": {"atoms": 12, "mean_bader_charge_e": -1.78}}}}, "TiN | upper W": {"spacing_of_the_two_first_layers_A": 2.12, "their_ranges_of_heights_A": [0.47, 0.18], "pairs_of_the_two_materials": {"N-W": {"shortest_A": 2.1, "within_2.59_A": {"per_nm2": 11.2, "mean_A": 2.18}}, "Ti-W": {"shortest_A": 2.65, "within_3.48_A": {"per_nm2": 44.9, "mean_A": 3.03}}}, "atoms_at_the_interface": {"TiN": {"Ti": {"atoms": 12, "mean_bader_charge_e": 1.7}, "N": {"atoms": 12, "mean_bader_charge_e": -1.78}}, "upper W": {"W": {"atoms": 12, "mean_bader_charge_e": 0.07}}}}, "the leads' deeper relaxed planes": {"lower W": {"W": {"atoms": 30, "mean_bader_charge_e": 0.01}}, "upper W": {"W": {"atoms": 30, "mean_bader_charge_e": 0.01}}}, "net_bader_charge_e_per_nm2": {"lower W": 0.8, "TiN": -1.7, "upper W": 0.8}}, "structure": {"about": "The relaxed slab. Its first 30 atoms and its next 30 are perfect crystal, which the lower and the upper lead continue.", "cell_A": [[8.3103, 0.0, 0.0], [3.8502, 12.8571, 0.0], [0.0, 0.0, 38.0]], "atoms_A": [["W", 3.939, 6.486, 8.738], ["W", 6.114, 8.2, 8.738], ["W", 8.289, 9.915, 8.738], ["W", 10.465, 11.629, 8.738], ["W", 0.48, 0.486, 8.738], ["W", 2.655, 2.2, 8.738], ["W", 4.831, 3.915, 8.738], ["W", 7.006, 5.629, 8.738], ["W", 9.181, 7.343, 8.738], ["W", 3.047, 9.057, 8.738], ["W", 5.222, 10.772, 8.738], ["W", 7.397, 12.486, 8.738], ["W", 5.723, 1.343, 8.738], ["W", 7.898, 3.058, 8.738], ["W", 1.763, 4.772, 8.738], ["W", 5.472, 6.058, 6.5], ["W", 7.648, 7.772, 6.5], ["W", 9.823, 9.486, 6.5], ["W", 3.688, 11.2, 6.5], ["W", 2.014, 0.058, 6.5], ["W", 4.189, 1.772, 6.5], ["W", 6.364, 3.486, 6.5], ["W", 8.54, 5.2, 6.5], ["W", 2.405, 6.915, 6.5], ["W", 4.58, 8.629, 6.5], ["W", 6.756, 10.343, 6.5], ["W", 8.931, 12.057, 6.5], ["W", 7.256, 0.915, 6.5], ["W", 1.121, 2.629, 6.5], ["W", 3.297, 4.343, 6.5], ["W", 4.119, 0.055, 28.464], ["W", 5.794, 11.198, 28.464], ["W", 3.618, 9.484, 28.464], ["W", 9.753, 7.769, 28.464], ["W", 7.578, 6.055, 28.464], ["W", 5.402, 4.341, 28.464], ["W", 3.227, 2.627, 28.464], ["W", 1.051, 0.912, 28.464], ["W", 11.036, 12.055, 28.464], ["W", 8.861, 10.341, 28.464], ["W", 6.686, 8.627, 28.464], ["W", 4.51, 6.912, 28.464], ["W", 2.335, 5.198, 28.464], ["W", 8.47, 3.484, 28.464], ["W", 6.294, 1.769, 28.464], ["W", 9.503, 12.484, 30.702], ["W", 7.327, 10.769, 30.702], ["W", 5.152, 9.055, 30.702], ["W", 2.976, 7.341, 30.702], ["W", 9.111, 5.627, 30.702], ["W", 6.936, 3.912, 30.702], ["W", 4.761, 2.198, 30.702], ["W", 2.585, 0.484, 30.702], ["W", 4.26, 11.627, 30.702], ["W", 10.395, 9.912, 30.702], ["W", 8.219, 8.198, 30.702], ["W", 6.044, 6.484, 30.702], ["W", 3.869, 4.769, 30.702], ["W", 1.693, 3.055, 30.702], ["W", 7.828, 1.341, 30.702], ["Ti", 5.173, 6.964, 17.641], ["Ti", 7.256, 4.843, 17.523], ["Ti", 1.149, 2.664, 17.304], ["Ti", 3.305, 0.351, 17.58], ["Ti", 9.224, 11.2, 17.542], ["Ti", 3.086, 9.028, 17.698], ["Ti", 3.175, 4.819, 17.382], ["Ti", 5.267, 2.561, 17.51], ["Ti", 7.407, 0.497, 17.335], ["Ti", 5.13, 11.087, 17.712], ["Ti", 7.205, 9.072, 17.745], ["Ti", 9.35, 6.974, 17.635], ["N", 5.216, 4.85, 17.537], ["N", 7.338, 2.631, 17.368], ["N", 1.232, 0.494, 17.424], ["N", 7.165, 11.124, 17.687], ["N", 9.335, 9.106, 17.642], ["N", 3.078, 6.913, 17.662], ["N", 3.221, 2.645, 17.388], ["N", 5.351, 0.431, 17.559], ["N", 11.381, 11.223, 17.597], ["N", 5.125, 9.022, 17.775], ["N", 7.273, 6.992, 17.631], ["N", 9.351, 4.77, 17.43], ["Ti", 5.233, 4.71, 19.568], ["Ti", 7.378, 2.613, 19.458], ["Ti", 1.143, 0.598, 19.491], ["Ti", 7.177, 11.188, 19.868], ["Ti", 9.317, 9.123, 19.692], ["Ti", 3.098, 6.866, 19.821], ["Ti", 3.187, 2.657, 19.505], ["Ti", 5.36, 0.484, 19.661], ["Ti", 11.278, 11.333, 19.622], ["Ti", 5.124, 9.021, 19.899], ["Ti", 7.327, 6.841, 19.68], ["Ti", 9.411, 4.72, 19.562], ["N", 5.249, 2.578, 19.561], ["N", 7.418, 0.56, 19.515], ["N", 5.041, 11.191, 19.779], ["N", 7.246, 9.054, 19.835], ["N", 9.368, 6.834, 19.666], ["N", 3.195, 4.772, 19.54], ["N", 3.202, 0.461, 19.605], ["N", 9.232, 11.253, 19.644], ["N", 3.052, 9.04, 19.815], ["N", 5.232, 6.915, 19.773], ["N", 7.311, 4.692, 19.572], ["N", 1.148, 2.662, 19.428], ["W", 7.694, 0.966, 21.731], ["W", 9.298, 11.708, 21.829], ["W", 9.299, 6.381, 21.804], ["W", 7.08, 4.328, 21.712], ["W", 4.989, 2.383, 21.701], ["W", 2.915, 0.506, 21.697], ["W", 4.551, 11.467, 21.798], ["W", 10.826, 9.297, 21.864], ["W", 7.815, 8.824, 21.873], ["W", 5.726, 6.656, 21.823], ["W", 3.522, 4.777, 21.728], ["W", 1.459, 2.893, 21.704], ["W", 1.096, 0.882, 23.952], ["W", 11.103, 12.002, 23.987], ["W", 8.914, 10.315, 24.014], ["W", 6.599, 8.611, 24.088], ["W", 4.373, 6.903, 23.994], ["W", 2.24, 5.182, 23.989], ["W", 8.435, 3.49, 23.933], ["W", 6.329, 1.77, 23.94], ["W", 4.211, 0.077, 23.984], ["W", 5.932, 11.209, 23.974], ["W", 3.709, 9.498, 24.091], ["W", 9.7, 7.788, 24.011], ["W", 7.508, 6.108, 23.995], ["W", 5.355, 4.374, 23.959], ["W", 3.223, 2.631, 23.943], ["W", 2.608, 0.491, 26.203], ["W", 4.296, 11.643, 26.225], ["W", 10.411, 9.908, 26.25], ["W", 8.204, 8.205, 26.25], ["W", 6.01, 6.469, 26.23], ["W", 3.844, 4.762, 26.207], ["W", 1.686, 3.048, 26.206], ["W", 7.85, 1.342, 26.199], ["W", 9.541, 12.489, 26.219], ["W", 7.353, 10.782, 26.246], ["W", 5.152, 9.057, 26.269], ["W", 2.947, 7.33, 26.249], ["W", 9.071, 5.621, 26.221], ["W", 6.912, 3.911, 26.201], ["W", 4.764, 2.206, 26.207], ["W", 6.89, 10.719, 15.472], ["W", 9.135, 12.834, 15.374], ["W", 5.284, 5.304, 15.399], ["W", 7.504, 7.357, 15.491], ["W", 9.595, 9.302, 15.502], ["W", 3.359, 11.179, 15.506], ["W", 1.723, 0.218, 15.405], ["W", 3.758, 2.388, 15.339], ["W", 6.768, 2.861, 15.329], ["W", 8.857, 5.029, 15.379], ["W", 2.752, 6.908, 15.475], ["W", 4.814, 8.792, 15.498], ["W", 5.177, 10.803, 13.251], ["W", 7.331, 12.54, 13.216], ["W", 5.67, 1.37, 13.189], ["W", 7.985, 3.074, 13.114], ["W", 1.9, 4.782, 13.209], ["W", 4.033, 6.502, 13.214], ["W", 6.149, 8.195, 13.27], ["W", 8.255, 9.915, 13.263], ["W", 10.373, 11.608, 13.219], ["W", 0.342, 0.476, 13.228], ["W", 2.565, 2.187, 13.112], ["W", 4.884, 3.897, 13.191], ["W", 7.076, 5.577, 13.207], ["W", 9.228, 7.311, 13.244], ["W", 3.051, 9.054, 13.26], ["W", 3.666, 11.194, 11.0], ["W", 1.978, 0.042, 10.977], ["W", 4.172, 1.776, 10.952], ["W", 6.38, 3.48, 10.953], ["W", 8.574, 5.215, 10.973], ["W", 2.43, 6.923, 10.995], ["W", 4.587, 8.637, 10.997], ["W", 6.733, 10.342, 11.004], ["W", 8.893, 12.053, 10.983], ["W", 7.231, 0.903, 10.957], ["W", 1.122, 2.628, 10.934], ["W", 3.326, 4.354, 10.953], ["W", 5.513, 6.063, 10.981], ["W", 7.672, 7.773, 11.001], ["W", 9.819, 9.479, 10.996]]}, "run_times": ["r²SCAN relaxation of a bulk crystal, in our DFT code, 2 runs (1 to 2 atoms): 4 to 6 s each on 8 vCPUs (AMD EPYC).", "r²SCAN relaxation of the bulk crystals on their common plane lattice, in our DFT code (2 atoms): 85 s on 16 vCPUs (AMD EPYC).", "search for the stack's forms with the learned potentials PET-MAD-XS and PET-MAD, 2 runs (192 atoms): 1,775 to 2,756 s each on 16 vCPUs (AMD EPYC).", "r²SCAN relaxation of the stack, in our DFT code, 7 runs (192 to 194 atoms): 647 to 2,745 s each on 32 vCPUs (AMD EPYC, Intel Xeon).", "r²SCAN single point of a strained bulk crystal, in our DFT code (1 atoms): 53 s on 16 vCPUs (Intel Xeon).", "r²SCAN single point, in our DFT code, in which at least one calculation stopped for want of memory: 1,642 s on 32 vCPUs (AMD EPYC 9755).", "r²SCAN single point, in our DFT code, 2 runs (120 to 192 atoms): 69 to 113 s each on one H100.", "r²SCAN relaxation of one of the parted halves, in our DFT code (120 atoms): 236 s on 32 vCPUs (AMD EPYC).", "PBEsol relaxation of a bulk crystal, in our DFT code (1 atoms): 8 s on 16 vCPUs (AMD EPYC).", "PBEsol single point, in our DFT code, 3 runs (75 to 192 atoms): 24 to 60 s each on one H100.", "RPBE relaxation of a bulk crystal, in our DFT code (1 atoms): 7 s on 16 vCPUs (AMD EPYC).", "RPBE single point, in our DFT code, 2 runs (120 to 192 atoms): 38 to 67 s each on one H100.", "r²SCAN relaxation of one of the parted halves, in our DFT code (75 atoms): 275 s on 16 vCPUs (Intel Xeon).", "r²SCAN single point, in our DFT code, in which at least one calculation stopped for want of memory: 507 s on 16 vCPUs (AMD EPYC).", "r²SCAN single point, in our DFT code (75 atoms): 599 s on 32 vCPUs (AMD EPYC).", "PBEsol single point, in our DFT code, in which at least one calculation stopped for want of memory: 820 s on 16 vCPUs (AMD EPYC).", "RPBE single point, in our DFT code (75 atoms): 825 s on 16 vCPUs (AMD EPYC).", "PBEsol single point of a strained bulk crystal, in our DFT code (1 atoms): 29 s on 16 vCPUs (AMD EPYC).", "RPBE single point of a strained bulk crystal, in our DFT code (1 atoms): 31 s on 16 vCPUs (AMD EPYC).", "r²SCAN transmission in our DFT code (342 atoms): 218 s on one H100.", "PBEsol transmission in our DFT code (342 atoms): 200 s on one H100.", "LAK transmission in our DFT code (342 atoms): 320 s on one H100.", "transmission in our DFT code, with no result as it ran out of memory: 193 s on one H100.", "PBEsol+SOC transmission in our DFT code, in which at least one calculation stopped for want of memory: 3 s on 32 vCPUs (AMD EPYC).", "PBEsol+SOC transmission in our DFT code (342 atoms): 1,745 s on one H100."]}